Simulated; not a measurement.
{"formula": "CsNaNpCl6", "space_group": "P-31c", "property": "magnetic ground state among collinear orders", "method": {"name": "r²SCAN+U (U = 1 eV on Np)", "program": "dft", "known_error": "Our tests don't give its error for the magnetic order of a compound of Np or Pu, and it can choose the wrong order, or give one to a crystal that really has none."}, "notes": ["The moments are spins alone, and a site's is that within a sphere whose radius is about 0.4 of its atom's shortest bond.", "The values with spin–orbit coupling rest on a further run, with no atom moved and the spins started along c. All the others leave it out. A small change in an actinide's spin doesn't show that the coupling matters little.", "The moments on neptunium are the spins alone, without the orbital moment, which opposes the spin and is usually as large or larger. The real moments on neptunium, and their order, may be quite different, or they may vanish.", "With spin–orbit coupling a gap in r²SCAN+U is usually too narrow, so it needn't be nearer the real one than the gap without."], "caution": "Some of these results are doubtful; see the notes after them.", "structure": {"cell": {"a": 7.099, "c": 15.329}, "sites": [["Cs", "2b", 0, 0, 0], ["Na", "2c", "1/3", "2/3", 0.25], ["Np", "2d", "2/3", "1/3", 0.25], ["Cl", "12i", 0.0195, 0.378, 0.6516]], "relaxed_in": "r²SCAN+U (U = 1 eV on Np)", "starting_structure": "a calculated one from the Alexandria database"}, "values": {"magnetic_order": "ferromagnetic", "kind_of_order_is_decided_in_this_method": false, "net_moment_μB_per_formula_unit": 3.0, "magnetisation_T": 0.1, "site_moments_μB": {"Np": 2.88}, "with_spin_orbit": {"sizes_of_spin_moments_μB": {"Np": 2.73}, "net_spin_moment_μB_per_formula_unit": 2.87}, "without_it_on_the_same_k_points": {"sizes_of_spin_moments_μB": {"Np": 2.88}, "net_spin_moment_μB_per_formula_unit": 3.0}}, "ground_state": {"method": "r²SCAN+U", "program": "dft", "energy_above_hull_meV_per_atom": 17}, "notes_on_the_results": {"notes": ["The magnetic order is undecided, since the lowest states are too close to rank with confidence. One of them has opposed spins and no net moment, and the values are for another. The spins lie 7.1 Å or more apart and hardly couple, so they would be paramagnetic at all but the lowest temperatures.", "This is the lowest state found from seven collinear starts. With the full k-points, and relaxed only where that promised a gain, the best other state, in which the share of Np–Np pairs that are opposed is none at 7.10 Å and all at 8.69 Å, lies within 0.1 meV per Np of it.", "The electrons with a U may settle in several states, and this is the lowest that a search found in this cell. A run that starts from free atoms' orbitals, with high parallel spins, ends instead in a metal. That lies 91 meV per atom above the lowest state that a search of the orbitals finds, with both on a starting guess that a learned potential had relaxed and DFT hadn't."]}}